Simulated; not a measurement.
{"formula": "CuHg2AlTe4", "space_group": "Pmn2_1", "property": "point defect", "of": {"defect": "Cu on Al's site"}, "method": {"name": "HSE06 supercell at one k-point, with the atoms held where r²SCAN+rVV10 left them after a search in PBEsol, and corrected for its size", "program": "VASP 6.6.1, with our DFT code for the band gap and the permittivities, our DFT code for the step to the valence-band top, and pydefect 0.10.1 for the correction", "known_error": "This sort of defect wasn't checked systematically, but donors' levels deeper than 0.1 eV were 0.3 eV from measured ones on average, and anion vacancies' 0.5 eV. Any check of this hybrid's levels against measurement, here or in the notes, used r²SCAN's step from the supercell's highest filled level to the valence-band top. None was repeated with the hybrid's own step, which is used here. That step is calculated in our DFT code, and is taken to be the same in VASP. At its one k-point the perfect supercell has relaxed to a structure that differs by 0.06 Å (root mean square) from the crystal's own cell. The band edges are that cell's, and the supercell's may differ, so the levels' places in the gap are less sure."}, "notes": ["Where Cu has a partly filled d or f shell, its levels are less sure, since its structures and spins come from semilocal functionals, and a hybrid too can misplace such a shell.", "Each charge's spin was chosen at a k-point that splits degenerate levels, and in PBEsol unless another came close there, so a higher one may be the true one. Only the nearest neighbours are listed, so longer bonds may be left out.", "The remaining notes are on the crystal's structure and ground state.", "The ground state's two gaps alone don't show whether spin–orbit coupling has inverted the bands.", "r²SCAN+rVV10 puts Cu's and Ag's filled d levels too high, so such a compound's gap is typically 0.6 to 1.1 eV too narrow, and can close.", "With spin–orbit coupling a gap in r²SCAN+rVV10 is usually too narrow, unless the bands are inverted, so it needn't be nearer the real one than the gap without."], "caution": "Some of these results are doubtful; see the notes after them.", "values": {"host_band_gap_eV": 1.01, "stable_charges": [0, -1, -2], "transition_levels": [{"charges": "0/-1", "above_valence_band_eV": null, "below_conduction_band_eV": null}, {"charges": "-1/-2", "above_valence_band_eV": null, "below_conduction_band_eV": null}]}, "structure": {"cell": {"a": 8.758, "b": 7.67, "c": 7.291}, "sites": [["Cu", "2a", 0, 0.1577, 0], ["Hg", "4b", 0.2475, 0.3282, 0.4918], ["Al", "2a", 0, 0.8324, 0.4999], ["Te", "2a", 0, 0.1446, 0.6475], ["Te", "2a", 0, 0.8524, 0.1398], ["Te", "4b", 0.244, 0.3191, 0.1053]], "relaxed_in": "r²SCAN+rVV10", "starting_structure": "a calculated one from the Alexandria database"}, "ground_state": {"method": "r²SCAN+rVV10", "program": "our DFT code", "energy_above_hull_meV_per_atom": 7, "magnetic_order": "none"}, "notes_on_the_results": {"notes": ["Charges from +2 to −4 were calculated, in a supercell of 48 atoms whose images lie 10.6 Å apart. There, at one mean-value k-point, away from Γ, VASP relaxed 21 defect structures with PBEsol, and then, with r²SCAN+rVV10, the best at each charge that the defect held. A relaxation stops, often at its first step in the second functional, once it is predicted to gain under 4 meV more in the first or 8 meV in the second, and that gain is counted. One that runs out of steps may have up to 50 meV left. The size correction (after Kumagai and Oba) uses a static permittivity of 13.6 to 15.5 by axis, from our DFT code's perturbation theory with r²SCAN. That functional gives this crystal a direct gap of only 0.54 eV, so the permittivity is a rough one, from a coarse k-mesh that avoids the points of high symmetry.", "VASP then ran HSE06 on five of the defect's structures and on the perfect cell, with the atoms held. Those are the states that were stable in r²SCAN or might become so, with any other spin that lay lowest in PBEsol but that neither of the two could hold, and the hybrid hasn't tested any other charge. The valence-band top is the perfect cell's highest level, moved by HSE06's own step from its k-point to the true top, and the gap of 1.0 eV is HSE06's by our DFT code. These values leave out spin–orbit coupling, which narrows the ground state's gap by 0.19 eV. The step from the perfect cell's highest filled level to the valence-band top is 0.23 eV, by two HSE06 runs in our DFT code on r²SCAN+rVV10's structures: the perfect supercell at its one k-point, and the crystal's own cell on a k-mesh. Having only one k-point shifts that level, usually downwards through the exact exchange, and counting the step from it cancels that error.", "A carrier is widely spread in the hybrid. In so small a cell its exchange with itself and the size correction then make its level too deep, so that isn't settled. In our tests such acceptors came out 0.15 to 0.35 eV deeper than measured.", "As the Fermi level rises through the gap, the defect's charge goes from 0 to −1, then −2. (0/−1) isn't settled, and came out 0.14 eV above the valence-band top and 0.88 eV below the conduction-band bottom. (−1/−2) isn't settled, and came out 0.42 eV above the valence-band top and 0.59 eV below the conduction-band bottom. No positive state was found to be stable in the gap (though the crossing (+1/0) lies only 0.11 eV inside the valence band).", "At a charge of −2, it has 4 Te at 2.55 Å, where Al had 4 Te at 2.63 Å. At a charge of −1, with one unpaired electron and 41% of the atoms' spin on one Cu and three Te, it has 4 Te at 2.55 Å, where Al had 4 Te at 2.63 Å. At a charge of 0, it has 4 Te at 2.55 Å, where Al had 4 Te at 2.63 Å.", "At a charge of 0 a carrier has a wide orbital, which in so small a cell gains up to 0.09 eV too much by exchange with itself, so it may be bound that much less.", "In r²SCAN another spin lay about as low at a charge of 0. The hybrid may not have been run with that spin, so such a charge may be more stable than it seems here."]}, "run_times": {"this_property": ["Our DFT code, r²SCAN single point, 2 runs (16 atoms): 10 s (24 k-points) and 51 s (96 k-points) on 4 vCPUs.", "Our DFT code, r²SCAN single point with band energies, 2 runs (16 atoms): 12 s (54 k-points, bands at 4 k-points) and 19 s (48 k-points, bands at 74 k-points) on 16 vCPUs (Intel Xeon).", "Our DFT code, r²SCAN single point with band energies (16 atoms, 48 k-points, bands at 4 k-points): 52 s on 4 vCPUs (Intel Xeon Platinum 8488C).", "Our DFT code, HSE06 single point with band energies (16 atoms, 36 k-points, bands at 1 k-point): 3.7 min on 32 vCPUs (Intel Xeon).", "Our DFT code, HSE06 single point (16 atoms, 36 k-points): 1.9 min on 32 vCPUs (Intel Xeon).", "Our DFT code, r²SCAN DFPT permittivity and Born charges with their ground state (16 atoms, 3×3×3 k-mesh): 8.8 min on 16 vCPUs (AMD EPYC).", "Our DFT code, r²SCAN DFPT Γ-point phonons with their ground state (16 atoms, 3×3×3 k-mesh): 1.7 h on 16 vCPUs (AMD EPYC).", "pydefect, finite-size charge corrections, 25 runs: 2 to 5 s each on 4 vCPUs, summing to 62 s.", "Our DFT code, HSE06 single point of the perfect supercell for the step to the valence-band top (48 atoms, 1 k-point): 24 s on 16 vCPUs (Intel Xeon).", "Our DFT code, HSE06 single point with band edges for the step to the valence-band top (16 atoms, 48 k-points): 45 s on 16 vCPUs (Intel Xeon).", "Its runs, timed or not, include those on the perfect crystal, and the semilocal search for the defect's structures."]}}